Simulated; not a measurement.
{"series": "H on the dangling bonds in a stack of Si₄O₅N₂ on Si(001)", "what_changes": "the site", "about": "These values are gathered from the members' own records, and the series may have further members that aren't given here. A pair of members is compared in the methods that have both. The methods disagree on it if two put it in opposite orders, each by more than any stated margin, and it's otherwise too close to tell if one is within that margin. Signs are counted likewise. A percentage is null where the mean size is within the margin. Agreement between methods doesn't show that they're right.", "quantities": [{"quantity": "the binding energy against the free atoms or radicals, in eV, with the Fermi level at mid-gap in Si", "methods_and_checks": ["Plane-wave PAW DFT, with waves that fade out about a cutoff of 510 eV and end at 561, the one k-point (¼, ¼, ¼) and 0.01 eV of Gaussian smearing. The meta-GGA r²SCAN and the screened hybrid HSE06 each relaxed all the atoms, at a fixed lattice. The learned potential PET-MAD proposed the forms. Each defect is in its lowest held charge, and a group such as OH is whole unless a note says otherwise. A layer's band edges are calculated apart, in the same functional on a k-mesh, and lined up by the potential at its inner atoms. They are the bulk material's, and lack a thin layer's confinement, though a monolayer's are those of the lone sheet. A crystal's have r²SCAN's shift from spin–orbit coupling, which nothing else has, and a glass's lie in the tails of its bands. Against 10 measured activation energies of H₂'s reaction with dangling bonds and of the H's loss, with zero-point terms, HSE06 was 0.35 eV off on average (16% of their size). That missed our marks, but beat predicting no change between like cases. The others' mean misses were: HISS 0.36 eV (17%), r²SCAN 0.39 eV (18%). At the Si and Ge of a channel, its barriers counted from H₂ in the gas were on average 0.33 eV too low (21%), and its energies to free an H atom 0.48 eV too high (18%). Some of the measured barriers count from H₂ dissolved in the oxide, which could move that first error by 0.1 eV (6%) either way. Those are all in Si, SiGe, SiC or SiO₂, and no other material's, passivant's or step's energy was checked. r²SCAN's anharmonic X–H stretches were on average 2.6% from 12 measured ones, some of them on free surfaces. That failed our check, as it did no better between like cases than predicting no change. Against 10 measured levels of dangling bonds at Si and SiC under SiO₂, HSE06 was 0.58 eV off on average (28% of the gap). That failed our check, as it did no better between like cases than predicting no change. On Si its +1/0 levels were on average 0.31 eV too low (28%), and its 0/−1 levels 0.13 eV too high (12%). On SiC those of a C adatom over a second-layer C, which may not be the measured centre, were 2.01 eV too high (62%). Against 46 measured levels of main-group defects in bulk crystals, placed in the middle of such stacks' channels, HSE06 gave a value for 43, and was 0.13 eV off on average (7% of the gap). That missed our marks, but beat predicting no change between like cases. Against 24 measured levels of transition metals placed likewise, HSE06 was 0.18 eV off on average (13% of the gap). That passed our check. Against 9 measured levels in insulators, which are less surely assigned, HSE06 gave a value for 7, and was 0.54 eV off on average (8% of the insulator's calculated gap), mostly too low. That missed our marks, but beat predicting no change between like cases. Against 36 measured valence offsets at insulators, HSE06 was 0.73 eV off on average (36% of their size), mostly too low. That missed our marks, but beat predicting no change between like cases. HSE06's isotropic hyperfine couplings were a median of 22% from 9 measured ones. That missed our marks, but beat predicting no change between like cases."], "members": [{"member": "a dangling bond on N, backed by two Si, at H144, 4.5 Å into the amorphous Si₄O₅N₂ from interface 2, Si(001) under Si₄O₅N₂", "note": "At mid-gap HSE06 has the charge −1 when bare, and 0 with the passivant.", "HSE06": 4.12, "HISS": 4.3, "r²SCAN": 3.98}, {"member": "a dangling bond on N, backed by two Si, at H146, 3.7 Å into the amorphous Si₄O₅N₂ from interface 2, Si(001) under Si₄O₅N₂", "note": "At mid-gap HSE06 has the charge −1 when bare, and 0 with the passivant.", "HSE06": 4.54, "HISS": 4.74, "r²SCAN": 4.4}, {"member": "a dangling bond on Si, backed by three Si (a centre of the Pb family), at H119, 0.9 Å into the Si from interface 1, Si(001) under Si₄O₅N₂", "HSE06": 3.19, "HISS": 3.23, "r²SCAN": 3.2}, {"member": "a dangling bond on Si, backed by three Si (a model of the Pb1 centre), at H122, 1.1 Å into the Si from interface 2, Si(001) under Si₄O₅N₂", "HSE06": 3.33, "HISS": 3.4, "r²SCAN": 3.35}, {"member": "a dangling bond on Si, backed by two N and one O, at H148, 4.1 Å into the amorphous Si₄O₅N₂ from interface 1, Si(001) under Si₄O₅N₂", "HSE06": 2.96, "HISS": 3.03, "r²SCAN": 2.96}, {"member": "a dangling bond on Si, backed by two N and one O, at H150, 1.9 Å into the amorphous Si₄O₅N₂ from interface 1, Si(001) under Si₄O₅N₂", "note": "At mid-gap HSE06 has the charge +1 when bare, and 0 with the passivant.", "HSE06": 3.52, "HISS": 3.59, "r²SCAN": 3.79}], "agreement": {"margin": 0.05, "all methods": {"on_each_member's_sign": {"agree": 6, "disagree": 0}, "on_each_pair's_order": {"agree": 15, "disagree": 0}}, "HISS against HSE06": {"on_each_member's_sign": {"agree": 6, "disagree": 0}, "on_each_pair's_order": {"agree": 15, "disagree": 0}, "mean_difference": 0.105, "mean_absolute_difference_as_percent_of_the_mean_size": 2.9, "mean_absolute_difference_in_changes_between_members_as_percent_of_their_mean_size": 10.4}, "r²SCAN against HSE06": {"on_each_member's_sign": {"agree": 6, "disagree": 0}, "on_each_pair's_order": {"agree": 15, "disagree": 0}, "mean_difference": 0.00333, "mean_absolute_difference_as_percent_of_the_mean_size": 2.7, "mean_absolute_difference_in_changes_between_members_as_percent_of_their_mean_size": 23.3}}}, {"quantity": "the energy that passivation takes up, in eV, with atoms exchanged with their elements and the Fermi level at mid-gap in Si", "methods_and_checks": ["Plane-wave PAW DFT, with waves that fade out about a cutoff of 510 eV and end at 561, the one k-point (¼, ¼, ¼) and 0.01 eV of Gaussian smearing. The meta-GGA r²SCAN and the screened hybrid HSE06 each relaxed all the atoms, at a fixed lattice. The learned potential PET-MAD proposed the forms. Each defect is in its lowest held charge, and a group such as OH is whole unless a note says otherwise. A layer's band edges are calculated apart, in the same functional on a k-mesh, and lined up by the potential at its inner atoms. They are the bulk material's, and lack a thin layer's confinement, though a monolayer's are those of the lone sheet. A crystal's have r²SCAN's shift from spin–orbit coupling, which nothing else has, and a glass's lie in the tails of its bands. Against 10 measured activation energies of H₂'s reaction with dangling bonds and of the H's loss, with zero-point terms, HSE06 was 0.35 eV off on average (16% of their size). That missed our marks, but beat predicting no change between like cases. The others' mean misses were: HISS 0.36 eV (17%), r²SCAN 0.39 eV (18%). At the Si and Ge of a channel, its barriers counted from H₂ in the gas were on average 0.33 eV too low (21%), and its energies to free an H atom 0.48 eV too high (18%). Some of the measured barriers count from H₂ dissolved in the oxide, which could move that first error by 0.1 eV (6%) either way. Those are all in Si, SiGe, SiC or SiO₂, and no other material's, passivant's or step's energy was checked. r²SCAN's anharmonic X–H stretches were on average 2.6% from 12 measured ones, some of them on free surfaces. That failed our check, as it did no better between like cases than predicting no change. Against 10 measured levels of dangling bonds at Si and SiC under SiO₂, HSE06 was 0.58 eV off on average (28% of the gap). That failed our check, as it did no better between like cases than predicting no change. On Si its +1/0 levels were on average 0.31 eV too low (28%), and its 0/−1 levels 0.13 eV too high (12%). On SiC those of a C adatom over a second-layer C, which may not be the measured centre, were 2.01 eV too high (62%). Against 46 measured levels of main-group defects in bulk crystals, placed in the middle of such stacks' channels, HSE06 gave a value for 43, and was 0.13 eV off on average (7% of the gap). That missed our marks, but beat predicting no change between like cases. Against 24 measured levels of transition metals placed likewise, HSE06 was 0.18 eV off on average (13% of the gap). That passed our check. Against 9 measured levels in insulators, which are less surely assigned, HSE06 gave a value for 7, and was 0.54 eV off on average (8% of the insulator's calculated gap), mostly too low. That missed our marks, but beat predicting no change between like cases. Against 36 measured valence offsets at insulators, HSE06 was 0.73 eV off on average (36% of their size), mostly too low. That missed our marks, but beat predicting no change between like cases. HSE06's isotropic hyperfine couplings were a median of 22% from 9 measured ones. That missed our marks, but beat predicting no change between like cases."], "members": [{"member": "a dangling bond on N, backed by two Si, at H144, 4.5 Å into the amorphous Si₄O₅N₂ from interface 2, Si(001) under Si₄O₅N₂", "note": "At mid-gap HSE06 has the charge −1 when bare, and 0 with the passivant.", "HSE06": -1.85, "HISS": -2.04, "r²SCAN": -1.65}, {"member": "a dangling bond on N, backed by two Si, at H146, 3.7 Å into the amorphous Si₄O₅N₂ from interface 2, Si(001) under Si₄O₅N₂", "note": "At mid-gap HSE06 has the charge −1 when bare, and 0 with the passivant.", "HSE06": -2.28, "HISS": -2.48, "r²SCAN": -2.07}, {"member": "a dangling bond on Si, backed by three Si (a centre of the Pb family), at H119, 0.9 Å into the Si from interface 1, Si(001) under Si₄O₅N₂", "HSE06": -0.93, "HISS": -0.97, "r²SCAN": -0.87}, {"member": "a dangling bond on Si, backed by three Si (a model of the Pb1 centre), at H122, 1.1 Å into the Si from interface 2, Si(001) under Si₄O₅N₂", "HSE06": -1.06, "HISS": -1.14, "r²SCAN": -1.01}, {"member": "a dangling bond on Si, backed by two N and one O, at H148, 4.1 Å into the amorphous Si₄O₅N₂ from interface 1, Si(001) under Si₄O₅N₂", "HSE06": -0.7, "HISS": -0.77, "r²SCAN": -0.63}, {"member": "a dangling bond on Si, backed by two N and one O, at H150, 1.9 Å into the amorphous Si₄O₅N₂ from interface 1, Si(001) under Si₄O₅N₂", "note": "At mid-gap HSE06 has the charge +1 when bare, and 0 with the passivant.", "HSE06": -1.26, "HISS": -1.32, "r²SCAN": -1.46}], "agreement": {"margin": 0.05, "all methods": {"on_each_member's_sign": {"agree": 6, "disagree": 0}, "on_each_pair's_order": {"agree": 15, "disagree": 0}}, "HISS against HSE06": {"on_each_member's_sign": {"agree": 6, "disagree": 0}, "on_each_pair's_order": {"agree": 15, "disagree": 0}, "mean_difference": -0.107, "mean_absolute_difference_as_percent_of_the_mean_size": 7.9, "mean_absolute_difference_in_changes_between_members_as_percent_of_their_mean_size": 11.0}, "r²SCAN against HSE06": {"on_each_member's_sign": {"agree": 6, "disagree": 0}, "on_each_pair's_order": {"agree": 15, "disagree": 0}, "mean_difference": 0.065, "mean_absolute_difference_as_percent_of_the_mean_size": 9.8, "mean_absolute_difference_in_changes_between_members_as_percent_of_their_mean_size": 23.1}}}]}